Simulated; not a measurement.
{"property": "formation energy and charge levels of a defect in a 2D semiconductor or insulator", "host": "monolayer WS₂ (2H)", "formula": "WS2", "defect": "P on a site of S", "symbol": "P_S", "series": ["Atoms on a site of S, in monolayer WS₂, with what is put in changing", "Monolayers with P on the site of an anion, with the host changing", "P_S in monolayer WS₂, with the biaxial strain changing"], "method": "Plane-wave PAW DFT in our DFT code, on a free-standing monolayer that repeats only in its plane, with no symmetry and no vibrations. r²SCAN+rVV10 made 49 rough relaxations in a cell of 48 sites at one k-point, from different sites, remade bonds, random moves and net spins, and from the lowest neutral shapes among 120 relaxations in the learned potential PET-MAD and in another. r²SCAN+rVV10 relaxed the lowest few at each charge in the main cell of 108 sites at Γ, and HSE06, which has no dispersion here, relaxed the lowest few of those, and each charge's shape at the next. r²SCAN+rVV10 also tried HSE06's lowest. rev-vdW-DF2 relaxed only r²SCAN+rVV10's lowest, or failing that HSE06's. Each of these three functionals has its own lattice, which is held. Forces were brought under 0.025 eV/Å. The charges from −2 to +2 were tried. The screened hybrid is a single point on HSE06's structure. It is r²SCAN with a share of exact exchange that follows the sheet's calculated screening, from 7% at short range to 100% at long range. Spin–orbit coupling is only in the values that name it, which are single points with any moment along the normal. Each listed charge's lowest state in the main cell was tested by our DFT code's search for lower electronic states. A charged cell is corrected to a lone defect by our own form of the dielectric-slab correction (after Komsa and others, Phys. Rev. X 4, 031044), with r²SCAN+rVV10's static polarisabilities and the far atoms' potentials.", "lab_check_and_known_error": "This kind missed its lab check for levels, sites and ionisation energies, and passed it for the type of doping. The levels were measured by tunnelling in Mo and W dichalcogenides on substrates, while these sheets are free, and are themselves uncertain by 0.1 to 0.35 eV. With spin–orbit shifts added, HSE06's one-electron levels missed 21 measured depths by 0.30 eV on average (14% of the gap, against a mark of 10%), mostly by being shallower, and ordered 87% of clearly different pairs rightly. Its charge transition levels missed 12 by 0.29 eV (15%), the screened hybrid's by 0.27 (14%), and both ordered only 55% rightly. HSE06 had the measured type of doping in 24 of 26 cases, and the site, shape or spin in 10 of 14, some of them measured on thicker crystals, and two hosts' ionisation energies missed by 3% on average. Before doubtful measurements were set aside those were 25 of 29, 10 of 15 and, for three hosts, 6%. No formation energy was checked against a measurement. In r²SCAN+rVV10, and mostly in Mo and W dichalcogenides, a cell about twice as large moved formation energies and levels by 0.02 eV on average (under 1% of the mean energy or gap), though a shallow carrier's can move by 0.2. In that functional VASP repeated 49 formation energies to 0.02 eV on average (0.7% of their mean size), and 99 levels to under 0.01 eV (0.3% of the gap). In 59 cases from across this kind, a search with three times the starts found an HSE06 state that was over 0.1 eV lower (4% of a typical gap) at 10 of 195 charges, by up to 0.85 eV, though at none in a Mo or W dichalcogenide.", "definitions": "A defect counts as named while its guests stay near their sites and no other atom leaves its own by most of a bond. Other defects of the same atoms, such as swaps, weren't searched in full. Charge transition levels are thermodynamic, between the lowest shapes and spins found at each charge, and include the weakly screened energy of charging a sheet in vacuum. Of the band gaps, only the screened hybrid's and G₀W₀'s have that energy too, so a level just beyond another method's edge (a negative depth) can be inside a free sheet's gap. The screened hybrid's depths can be a few tenths of an eV too large, as its gap is mostly wider than G₀W₀'s and lacks spin–orbit coupling. A substrate or a dielectric would narrow the gap, and make donors and acceptors shallower. A carrier spreads over the cell if its mean weight on the outer half of the atoms is over 60% of that on all. A charge that is only such a carrier isn't counted, and a method that doesn't hold a charge has no value for its levels. A defect that is positive at mid-gap acts as a donor, and one that is negative as an acceptor, while a neutral one may still be a deep trap. There two charges are given where a level lies within 0.1 eV, and a neutral defect's spread carrier counts as given up. The screening length is 2π times the in-plane polarisability. One-electron levels are Kohn–Sham eigenvalues above that method's valence band, aligned by the far atoms with no charge correction. They're among the ten bands on either side of the last filled one, less those that spread over the cell. Without spin or spin–orbit coupling each holds two electrons. HSE06's solid reservoirs have r²SCAN+rVV10's cells, which are scaled to its own minimum unless they hold layers, chains or molecules. In a limit that is rich in one of the host's elements, the monolayer sets the other's, and no further compound is considered. A method in which the monolayer is unstable against its elements has no such limits. Heights count from the bent sheet, and nearest atoms are in Å from the defect's middle, with z along the normal. Moments are Hirshfeld's. A small v is a vacancy.", "notes": ["At the charge +2, r²SCAN+rVV10 didn't hold a further hole at the defect.", "At the charge -2, r²SCAN+rVV10 didn't hold a further electron at the defect.", "In the screened hybrid the charge +1 is stable over less than 0.15 eV, which is within the method's error."], "host_values": {"lattice_constants_Å": {"HSE06": [3.159], "r²SCAN+rVV10": [3.17], "rev-vdW-DF2": [3.173]}, "bonds_in_HSE06_Å": {"W–S": [2.4]}, "band_gap_eV": {"HSE06": 2.36, "screened hybrid": 2.93, "r²SCAN+rVV10": 1.97, "rev-vdW-DF2": 1.86, "r²SCAN+rVV10 with spin–orbit coupling": 1.71, "G₀W₀ from r²SCAN, on HSE06's structure": 2.7}, "valence_band_from_the_vacuum_eV": {"HSE06": -6.11, "screened hybrid": -6.43, "r²SCAN+rVV10": -5.95, "rev-vdW-DF2": -5.93, "r²SCAN+rVV10 with spin–orbit coupling": -5.72}, "static_screening_length_in_r²SCAN+rVV10_Å": 37.7, "formation_energy_eV_per_formula_unit": {"HSE06": -2.74, "r²SCAN+rVV10": -2.55, "rev-vdW-DF2": -2.49}}, "formation_energy_when_neutral_eV": {"from black P and α-S": {"HSE06": 2.2, "r²SCAN+rVV10": 2.15, "rev-vdW-DF2": 2.08}, "on the two limits": "They are lower bounds, since a guest's own compounds with the host's elements may form first, which can raise them by several eV.", "W-rich, with P from black P": {"HSE06": 0.82, "r²SCAN+rVV10": 0.88, "rev-vdW-DF2": 0.84}, "S-rich, with P from black P": {"HSE06": 2.2, "r²SCAN+rVV10": 2.15, "rev-vdW-DF2": 2.08}}, "charge_with_the_Fermi_level_at_mid_gap": {"HSE06": "-1", "screened hybrid": "-1", "r²SCAN+rVV10": "-1", "rev-vdW-DF2": "-1"}, "charges_stable_within_the_gap": {"HSE06": [0, -1], "screened hybrid": [1, 0, -1]}, "charge_transition_levels": [{"transition": "(+1/0)", "caution": "Some of these results are doubtful; see the notes after them.", "from_the_vacuum_eV": {"HSE06": -6.4, "screened hybrid": -6.39, "r²SCAN+rVV10": -6.25}, "above_the_valence_band_eV": {"HSE06": -0.29, "screened hybrid": 0.04, "r²SCAN+rVV10": -0.3}, "below_the_conduction_band_eV": {"HSE06": 2.65, "screened hybrid": 2.89, "r²SCAN+rVV10": 2.28}, "notes_on_the_results": {"caution": ["The defect overlaps its images, so this value depends on the cell's size. In r²SCAN+rVV10 it moves by -0.14 eV from Γ to the zone's boundary. At the charge +1 the carrier is lower when spread over the cell in HSE06, where a higher state that holds it is counted."]}}, {"transition": "(0/-1)", "caution": "Some of these results are doubtful; see the notes after them.", "from_the_vacuum_eV": {"HSE06": -5.46, "screened hybrid": -5.45, "r²SCAN+rVV10": -5.39, "rev-vdW-DF2": -5.45, "r²SCAN+rVV10 with spin–orbit coupling": -5.34}, "above_the_valence_band_eV": {"HSE06": 0.66, "screened hybrid": 0.98, "r²SCAN+rVV10": 0.56, "rev-vdW-DF2": 0.48, "r²SCAN+rVV10 with spin–orbit coupling": 0.38}, "below_the_conduction_band_eV": {"HSE06": 1.71, "screened hybrid": 1.95, "r²SCAN+rVV10": 1.41, "rev-vdW-DF2": 1.39, "r²SCAN+rVV10 with spin–orbit coupling": 1.33}, "notes_on_the_results": {"caution": ["In r²SCAN+rVV10 with spin–orbit coupling a carrier spreads over the cell, unlike in HSE06."]}}], "agreement_of_the_methods": "HSE06, r²SCAN+rVV10 and rev-vdW-DF2 agree on the sign of the formation energy from the elements, and span 0.12 eV, or 5% of the largest. HSE06, screened hybrid, r²SCAN+rVV10 and rev-vdW-DF2 agree on its charge at mid-gap. From the vacuum, the 3 functionals' (+1/0) levels span 0.15 eV, or 6% of HSE06's gap. From the vacuum, the 4 functionals' (0/-1) levels span 0.07 eV, or 3% of HSE06's gap.", "states": [{"charge": 1, "method": "HSE06", "net_spin_μB": 0, "structure": "One P lies 0.05 Å outwards from a site of S, with 3 W at 2.41 and 2.44 (×2) Å.", "Bader_charges_e": ["P -0.50"], "one_electron_levels_in_the_gap_eV": {"HSE06": ["0.26: empty, 63% on W, 31% on S, 6% on P"]}, "charge_correction_eV": 0.71, "nearest_atoms": ["P 0.00 0.00 1.60", "W 1.55 0.90 -0.01", "W 0.06 -1.83 0.00", "W -1.55 0.97 0.00", "S 0.00 0.00 -1.57", "S -1.56 -2.72 1.55", "S -3.14 0.01 1.55", "S 3.17 0.00 1.55", "S 1.59 2.74 1.55", "S -1.58 2.76 1.56", "S 1.61 -2.75 1.56"]}, {"charge": 0, "method": "HSE06", "net_spin_μB": 1, "structure": "One P lies 0.05 Å inwards from a site of S, with 3 W at 2.38 Å.", "largest_moments_μB": ["P 0.35", "W 0.09", "W 0.09", "W 0.09"], "Bader_charges_e": ["P -0.50"], "one_electron_levels_in_the_gap_eV": {"HSE06": ["0.52: down, empty, 43% on W, 31% on P, 26% on S"], "r²SCAN+rVV10 with spin–orbit coupling": ["0.03: filled", "0.08: filled"]}, "nearest_atoms": ["P 0.00 0.00 1.52", "W 0.00 -1.84 0.01", "W -1.59 0.92 0.01", "W 1.59 0.92 0.01", "S 0.00 0.00 -1.54", "S -1.58 2.76 1.56", "S 1.60 -2.75 1.56", "S 3.18 -0.01 1.56", "S 1.58 2.76 1.56", "S -3.18 -0.01 1.56", "S -1.60 -2.75 1.56"]}, {"charge": -1, "method": "HSE06", "net_spin_μB": 0, "structure": "One P lies 0.07 Å outwards from a site of S, with 3 W at 2.44 Å.", "Bader_charges_e": ["P -0.55"], "one_electron_levels_in_the_gap_eV": {"HSE06": ["0.08: filled, 52% on W, 33% on S, 15% on P"], "r²SCAN+rVV10 with spin–orbit coupling": []}, "charge_correction_eV": 0.8, "nearest_atoms": ["P 0.00 0.00 1.62", "W 0.00 -1.81 -0.01", "W -1.57 0.91 -0.01", "W 1.57 0.91 -0.01", "S 0.00 0.00 -1.58", "S -1.57 2.72 1.55", "S 1.57 -2.73 1.55", "S -3.15 0.00 1.55", "S -1.57 -2.73 1.55", "S 3.15 0.00 1.55", "S 1.57 2.72 1.55"]}], "run_times": ["r²SCAN+rVV10 single point in our DFT code (48 atoms): 13 s on 4 vCPUs (AMD EPYC).", "r²SCAN+rVV10 rough relaxations of the search, up to eight in turn, in our DFT code, 13 runs (48 atoms): 19 to 1,403 s each on 4 vCPUs (AMD EPYC, Intel Xeon).", "relaxations with a learned potential, and not DFT (48 atoms): 5 s on one shared H100.", "relaxations with the learned potential PET-MAD, and not DFT (48 atoms): 64 s on 16 vCPUs (AMD EPYC).", "r²SCAN+rVV10 single point in our DFT code, 5 runs (108 atoms): 21 to 40 s each on 16 vCPUs (AMD EPYC).", "r²SCAN+rVV10 relaxation in our DFT code, 6 runs (108 atoms): 29 to 132 s each on 16 vCPUs (AMD EPYC, Intel Xeon).", "HSE06 single point in our DFT code (108 atoms): 15 s on one H200.", "HSE06 relaxation in our DFT code, 4 runs (108 atoms): 71 to 157 s each on 16 vCPUs (AMD EPYC).", "HSE06 search for a lower electronic state in our DFT code, 3 runs (108 atoms): 564 to 1,902 s each on 16 vCPUs (AMD EPYC).", "r²SCAN+rVV10 search for a lower electronic state in our DFT code, 3 runs (108 atoms): 97 to 298 s each on 16 vCPUs (AMD EPYC).", "screened hybrid single point in our DFT code (108 atoms): 20 s on one H200.", "screened hybrid single point with a search for a lower electronic state in our DFT code, 3 runs (108 atoms): 719 to 1,959 s each on 16 vCPUs (AMD EPYC).", "rev-vdW-DF2 single point in our DFT code (108 atoms): 19 s on 16 vCPUs (AMD EPYC).", "rev-vdW-DF2 relaxation with a search for a lower electronic state in our DFT code, 3 runs (108 atoms): 37 to 79 s each on 16 vCPUs (AMD EPYC).", "r²SCAN+rVV10 spin–orbit single point in our DFT code (108 atoms): 9 s on one H200.", "r²SCAN+rVV10 spin–orbit single point with a search for a lower electronic state in our DFT code, 3 runs (108 atoms): 99 to 464 s each on 32 vCPUs (AMD EPYC)."]}